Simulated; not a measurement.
{"formula": "CuMg2Cl6", "space_group": "C2/m", "property": "relaxed structure and formation energy", "method": {"name": "r²SCAN+rVV10", "program": "dft", "known_error": "On layered crystals in our tests, it missed measured formation enthalpies by 0.08 eV per atom and volumes by 1.9% on average. Its competing phases and elements may have used any of our builds. Put on one zero, their energies agreed within 0.13 meV per atom in nine of ten, but about one magnetic run in fifty ended in another state."}, "notes": ["DFT took every step of the relaxation. No distortion of lower symmetry was looked for, except any that an order of spins or orbitals brings, so the crystal may be unstable against one.", "The hull is built from a list of measured and predicted phases of these elements, in the same method. Most of those were relaxed by a learned potential and then loosely by DFT, which in a few left the potential's cell as it was.", "In our tests the cohesive energies of 22 transition metals missed by 0.4 eV per atom on average, and a compound carries its elements' errors in proportion.", "A label such as Cl1 counts that element's sites, in the structure's order.", "The formation energy is relative to fcc Cu, hcp Mg and Cl₂ molecules.", "Our list of phases has no other structure of this formula, so none was compared.", "Its gap is called direct or indirect in the zone of the magnetic cell, which is twice as large as the crystal's primitive cell and folds its bands.", "Without a U, the gap in r²SCAN+rVV10 of a compound with moments on an open d shell can be several times too narrow.", "r²SCAN+rVV10 can choose the wrong magnetic order, or give one to a crystal that really has none."], "caution": "Some of these results are doubtful; see the notes after them.", "values": {"formation_energy_eV_per_atom": -1.725, "energy_above_hull_meV_per_atom": 29, "cohesive_energy_eV_per_atom": 3.46, "band_gap_eV": 0.28, "gap_is_direct": false, "least_direct_gap_eV": 0.41, "density_g_per_cm3": 2.79, "volume_Å3_per_atom": 21.51, "magnetic_order": "antiferromagnetic", "kind_of_order_is_decided_in_this_method": false, "net_moment_μB_per_formula_unit": 0.0, "dimensions_of_bonding": 2, "is_polar": false, "nearest_neighbours_Å": {"Cu–Cl": 2.3, "Mg–Cl": 2.41}, "neighbours": {"Cu": "6 Cl (2 at 2.30 and 4 at 2.51 Å) [CuCl₆ octahedron]", "Mg": "6 Cl at 2.41 to 2.53 Å [MgCl₆ octahedron, angles 86 to 96°]", "Cl1": "1 Cu at 2.30 Å and 2 Mg at 2.53 Å", "Cl2": "3 Mg (1 at 2.49 and 2 at 2.50 Å)", "Cl3": "1 Mg at 2.41 Å and 2 Cu at 2.51 Å"}, "shortest_distances_of_other_pairs_Å": {"Cu–Mg": 3.52, "Mg–Mg": 3.62, "Cu–Cu": 3.64}, "lowest_mixture_of_other_formulas": [{"formula": "MgCl2", "space_group": "R-3m", "share_of_atoms": 0.667, "formation_energy_eV_per_atom": -2.229, "structure_is_from": "the Materials Project"}, {"formula": "CuCl2", "space_group": "C2/m", "share_of_atoms": 0.333, "formation_energy_eV_per_atom": -0.804, "structure_is_from": "the Materials Project"}], "energy_above_that_mixture_meV_per_atom": 29}, "structure": {"cell": {"a": 13.146, "b": 3.639, "c": 8.422, "beta": 106.05}, "sites": [["Cu", "2a", 0, 0, 0], ["Mg", "4i", 0.3283, 0, 0.6775], ["Cl", "4i", 0.0327, 0, 0.2824], ["Cl", "4i", 0.3069, 0, 0.3738], ["Cl", "4i", 0.365, 0, 0.9744]], "relaxed_in": "r²SCAN+rVV10", "before_relaxation": {"source": "a calculated one from the Alexandria database", "space_group": "C2/m", "cell": {"a": 13.862, "b": 3.667, "c": 9.319, "beta": 111.95}, "sites": [["Cu", "2a", 0, 0, 0], ["Mg", "4i", 0.3305, 0, 0.6739], ["Cl", "4i", 0.0335, 0, 0.2685], ["Cl", "4i", 0.3039, 0, 0.3905], ["Cl", "4i", 0.3679, 0, 0.9537]]}}, "notes_on_the_results": {"notes": ["Through its 6 Cl, Cu shares edges with 2 Cu and 4 Mg. Through its 6 Cl, Mg shares edges with 2 Cu and 4 Mg.", "The strongest bonds, judged by their lengths, form layers, and the shortest contact between those is Cl–Cl at 3.65 Å.", "Started from a learned potential's guess instead, DFT relaxes the crystal into another form, which isn't clearly lower.", "The magnetic order is undecided, since the lowest states are too close to rank with confidence."]}, "run_times": {"relaxation_and_ground_state": ["The learned potential PET-MAD, first guess at the structure, which DFT may not use (9 atoms): 16 s on 4 vCPUs (AMD EPYC).", "r²SCAN+rVV10 single point, 4 runs (9 atoms): from 13 s (120 k-points, light settings) to 19 s (60 k-points, spin-polarised) on 4 vCPUs (Intel Xeon), summing to 63 s.", "r²SCAN+rVV10 single point, 37 runs (spin-polarised): from 3 s (9 atoms, 120 k-points, light settings) to 51 s (36 atoms, 36 k-points, light settings) on 16 vCPUs, summing to 7.8 min.", "r²SCAN+rVV10 relaxation, 10 runs (spin-polarised): from 5 s (9 atoms, 60 k-points, 2 steps) to 24 s (9 atoms, 225 k-points, 9 steps) on 16 vCPUs, summing to 2.3 min.", "r²SCAN+rVV10 single point with band energies, 2 runs (18 atoms, 120 k-points, spin-polarised): 20 s (bands at 21 k-points) and 41 s (bands at 146 k-points) on 16 vCPUs (Intel Xeon).", "Together these used 3.0 vCPU-hours."]}}